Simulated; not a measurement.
{"formula": "SrLaCrSnO6", "space_group": "Pc", "property": "orbital make-up of the electronic states", "method": {"name": "r²SCAN+U (U = 1 eV on Cr), with Löwdin's projections of the states", "program": "our DFT code", "known_error": "In our tests on eleven compounds of Cr to Ni, VASP's U, which acts on other orbitals than our DFT code's, gave the d states 1 to 9 points more of the valence edge, in one made the lowest empty state another band's, and moved the d states' centre up by up to 0.4 eV and the anion's p down by up to 0.6 in the five where those were compared, while another choice of orbitals often changes a share by 10 to 60% of itself."}, "notes": ["Our DFT code projects the states on free atoms' orbitals, made orthogonal by Löwdin's method, and our own script averages over energy, so counts and shares are approximate.", "A shell's centre is the mean energy of the middle 80% of its filled states, over all its element's atoms, and its marks are the means around their 10% and 90% points. Its count includes its share of the bonds, so a formally empty shell has one too.", "What a shell has below the lowest energy that is counted, as in the 2s bands of N, O and F, is left out, so its count can be short.", "Energies are from the valence-band top, and states are counted down to −12 eV, or −17 for Sn 5s. A shell may have gaps between its marks, so its centre is a mean and needn't be a level. Weight in a distant band can pull a mark far out, and the centre too.", "The U lowers the filled states of the shell that it acts on and raises the empty ones, so these figures depend on its size.", "The shares of the highest filled and the lowest empty state are means over any states that are degenerate with them. Those within 0.3 eV can differ, since a flatter band nearby can outweigh that state.", "The rest of the states lies in shells that aren't named, such as most elements' outer s, or in no orbital, as between the atoms. Most metals' empty p shells aren't projected on, so their neighbours' counts and shares take in part of that weight.", "The empty d shell of Sr is projected on for the shares, and not for the counts.", "The d shells of Sr and La are wide enough to take in part of the neighbours' states, so their weight in the filled states can be too high.", "The f shell of La is empty in the free atom, so its count is mixed in from other states, and its weight in the filled states depends much on the projection.", "These states are calculated without spin–orbit coupling, which would split Sn 5p.", "The remaining notes are on the crystal's structure and ground state.", "In our tests on oxides, the gap in r²SCAN with a U missed measured ones by 0.5 eV on average, and was about as often too wide as too narrow.", "r²SCAN+U can choose the wrong magnetic order, or give one to a crystal that really has none."], "values": {"filled_shells": {"La 5d": {"electrons_per_atom": 1.2, "centre_eV": -3.31, "lower_mark_eV": -5.3, "upper_mark_eV": -1.6}, "La 4f": {"electrons_per_atom": 0.2, "centre_eV": -2.48, "lower_mark_eV": -4.6, "upper_mark_eV": -1.2}, "Cr 3d": {"electrons_per_atom": 4.1, "centre_eV": -2.21, "lower_mark_eV": -4.7, "upper_mark_eV": -0.2}, "Sn 5s": {"electrons_per_atom": 0.6, "centre_eV": -7.39, "lower_mark_eV": -7.7, "upper_mark_eV": -6.1}, "Sn 5p": {"electrons_per_atom": 0.9, "centre_eV": -4.79, "lower_mark_eV": -5.5, "upper_mark_eV": -2.7}, "O 2p": {"electrons_per_atom": 5.0, "centre_eV": -2.86, "lower_mark_eV": -5.3, "upper_mark_eV": -1.4}}, "shares_within_0.3_eV_of_the_valence_band_top_percent": {"Cr 3d": 56, "O 2p": 39, "La 5d": 1, "Sr 4d": 1, "the rest": 3}, "shares_within_0.3_eV_of_the_conduction_band_bottom_percent": {"Cr 3d": 59, "Sn 5s": 13, "O 2p": 12, "La 4f": 1, "La 5d": 1, "the rest": 14}, "shares_of_the_highest_filled_state_percent": {"Cr 3d": 54, "O 2p": 42, "La 5d": 1, "Sr 4d": 1, "La 4f": 1, "the rest": 2}, "shares_of_the_lowest_empty_state_percent": {"Cr 3d": 60, "Sn 5s": 14, "O 2p": 10, "La 4f": 1, "La 5d": 1, "the rest": 15}, "other_spins_edge_below_the_valence_band_top_eV": 1.16, "other_spins_edge_above_the_conduction_band_bottom_eV": 0.75, "top_and_bottom_have_opposite_spins": false}, "structure": {"cell": {"a": 5.622, "b": 5.633, "c": 9.716, "beta": 125.2}, "sites": [["Sr", "2a", 0, 0.2256, 0], ["La", "2a", 0.4856, 0.2831, 0.4989], ["Cr", "2a", 0.2449, 0.2493, 0.7498], ["Sn", "2a", 0.7446, 0.247, 0.2495], ["O", "2a", 0.0094, 0.4717, 0.7866], ["O", "2a", 0.0749, 0.0323, 0.2899], ["O", "2a", 0.4284, 0.4767, 0.2126], ["O", "2a", 0.4876, 0.0399, 0.7095], ["O", "2a", 0.5558, 0.2685, 0.9959], ["O", "2a", 0.9186, 0.2393, 0.5029]], "relaxed_in": "r²SCAN+U (U = 1 eV on Cr)", "starting_structure": "a guess, made by putting other elements into a known structure and scaling its cell"}, "ground_state": {"method": "r²SCAN+U", "program": "our DFT code", "energy_above_hull_meV_per_atom": 30, "magnetic_order": "ferromagnetic"}, "notes_on_the_results": {"notes": ["The remaining notes are on the crystal's structure and ground state.", "The gap depends on the magnetic order: on the k-points of the final runs in r²SCAN+U, an order with opposed spins at +0.7 meV per Cr has a gap about 0.3 eV wider than the given order's."]}, "run_times": {"this_property": ["Our DFT code, r²SCAN+U single point with density of states, 2 runs (20 atoms, 100 k-points, 700-point k-mesh for the density of states, spin-polarised): 2.4 to 3.7 min each on 16 vCPUs (AMD EPYC).", "Of these, the runs added for the analysis of the shells (methods run: r²SCAN+U) used 38 vCPU-minutes.", "Of these, the runs added for the analysis of the band edges (methods run: r²SCAN+U) used 59 vCPU-minutes.", "A calculation may also rest on runs that weren't added for it."]}}